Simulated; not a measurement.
{"formula": "Ba3In4Bi2", "space_group": "C2/m", "property": "relaxed structure and formation energy", "method": {"name": "r²SCAN+rVV10", "program": "dft"}, "notes": ["A learned potential took the relaxation's first steps, and DFT finished it. No distortion of lower symmetry was looked for, except any that an order of spins or orbitals brings, so the crystal may be unstable against one.", "The values with spin–orbit coupling rest on a further run, with no atom moved. All the others leave it out.", "The hull is built from a list of measured and predicted phases of these elements, in the same method. Most of those were relaxed by a learned potential and then loosely by DFT, which in a few left the potential's cell as it was.", "Without spin–orbit coupling, which lowers free atoms of Tl, Pb, Bi and Po, the cohesive energy is too high.", "The states at the Fermi level are averaged over about 0.1 eV.", "A label such as Ba1 counts that element's sites, in the structure's order.", "The formation energy is relative to bcc Ba, fcc In and rhombohedral Bi.", "Our list of phases has no other structure of this formula, so none was compared."], "structure": {"cell": {"a": 13.663, "b": 4.864, "c": 10.453, "beta": 114.77}, "sites": [["Ba", "2a", 0, 0, 0], ["Ba", "4i", 0.3058, 0, 0.3462], ["In", "4i", 0.0152, 0, 0.6538], ["In", "4i", 0.2434, 0, 0.9272], ["Bi", "4i", 0.4057, 0, 0.7147]], "relaxed_in": "r²SCAN+rVV10", "before_relaxation": {"source": "a calculated one from the Alexandria database", "space_group": "C2/m", "cell": {"a": 13.382, "b": 5.136, "c": 10.221, "beta": 111.09}, "sites": [["Ba", "2a", 0, 0, 0], ["Ba", "4i", 0.3158, 0, 0.3488], ["In", "4i", 0.0026, 0, 0.6504], ["In", "4i", 0.2437, 0, 0.9211], ["Bi", "4i", 0.3953, 0, 0.7252]]}}, "values": {"formation_energy_eV_per_atom": -0.704, "energy_above_hull_meV_per_atom": 83, "cohesive_energy_eV_per_atom": 3.19, "band_gap_eV": 0.0, "states_at_fermi_level_per_eV_per_atom": 0.2, "unenhanced_sommerfeld_coefficient_mJ_per_K2_per_mol_of_atoms": 0.47, "density_g_per_cm3": 6.79, "volume_Å3_per_atom": 35.04, "magnetic_order": "none", "formation_energy_with_spin_orbit_eV_per_atom": -0.704, "band_gap_with_spin_orbit_eV": 0.0, "states_at_fermi_level_with_spin_orbit_per_eV_per_atom": 0.22, "dimensions_of_bonding": 3, "is_polar": false, "nearest_neighbours_Å": {"In–In": 2.83, "In–Bi": 3.06, "Ba–In": 3.45, "Ba–Bi": 3.51}, "neighbours": {"Ba1": "4 Bi at 3.64 Å, 8 In (4 at 3.71 and 4 at 4.07 Å) and 2 Ba at 4.23 Å", "Ba2": "7 In (4 at 3.45 to 3.59 and 3 at 4.09 to 4.10 Å), 3 Bi (1 at 3.51 and 2 at 3.62 Å) and 1 Ba at 4.23 Å [1 more Bi at 4.25 Å]", "In1": "2 Bi at 3.06 Å, 2 In at 3.06 and 3.23 Å and 5 Ba (2 at 3.45, 1 at 3.71 and 2 at 4.09 Å)", "In2": "3 In (2 at 2.83 and 1 at 3.23 Å, the nearest two 118° apart), 6 Ba at 3.59 to 4.10 Å and 1 Bi at 3.74 Å", "Bi": "3 In (2 at 3.06 and 1 at 3.74 Å, the nearest two 105° apart) and 5 Ba (1 at 3.51, 2 at 3.62 and 2 at 3.64 Å) [1 more Ba at 4.25 Å]"}, "lowest_mixture_of_other_formulas": [{"formula": "BaIn4", "space_group": "I4/mmm", "share_of_atoms": 0.486, "formation_energy_eV_per_atom": -0.516, "structure_is_from": "the Materials Project"}, {"formula": "Ba3InBi3", "space_group": "Pnma", "share_of_atoms": 0.389, "formation_energy_eV_per_atom": -0.997, "structure_is_by_analogy": true}, {"formula": "Ba5Bi4", "space_group": "Cmce", "share_of_atoms": 0.125, "formation_energy_eV_per_atom": -1.187, "structure_is_by_analogy": true}], "energy_above_that_mixture_meV_per_atom": 83}, "notes_on_the_results": {"notes": ["No moments survive from a start with parallel spins.", "It has no gap, as the valence and conduction bands overlap, by at least 0.43 eV.", "With spin–orbit coupling it has no gap, as the valence and conduction bands overlap by at least 0.41 eV. Without it there is none, as they overlap by at least 0.43 eV. The two overlaps come from different k-points, so a change in them needn't all be the coupling's."], "on_the_method": {"known_error": "On compounds with a large volume per atom in our tests, it missed measured formation enthalpies by 0.06 eV per atom and volumes by 1.7% on average. Its competing phases and elements may have used any of our builds. Put on one zero, their energies agreed within 0.13 meV per atom in nine of ten, but about one magnetic run in fifty ended in another state."}}, "run_times": {"relaxation_and_ground_state": ["The learned potential PET-MAD, first guess at the structure, which DFT may not use (9 atoms): 10 s on 4 vCPUs (AMD EPYC).", "r²SCAN+rVV10 single point, 2 runs (9 atoms): 16 s (108 k-points, light settings) and 20 s (30 k-points, spin-polarised) on 4 vCPUs (AMD EPYC).", "r²SCAN+rVV10 single point (9 atoms, 108 k-points, spin-polarised, light settings): 11 s on 16 vCPUs (AMD EPYC).", "r²SCAN+rVV10 relaxation, 2 runs (9 atoms): 22 s (288 k-points, 5 steps) and 23 s (120 k-points, 10 steps) on 16 vCPUs (AMD EPYC).", "r²SCAN+rVV10 single point with band energies, 3 runs (9 atoms, 144 k-points): from 10 s (bands at 57 k-points) to 19 s (bands at 232 k-points) on 16 vCPUs (AMD EPYC), summing to 39 s.", "r²SCAN+rVV10 single point with density of states (9 atoms, 72 k-points, 576-point k-mesh for the density of states): 12 s on 16 vCPUs (AMD EPYC).", "r²SCAN+rVV10+SOC single point with density of states (9 atoms, 72 k-points, 576-point k-mesh for the density of states): 37 s on 16 vCPUs (AMD EPYC).", "r²SCAN+rVV10+SOC single point with band energies (9 atoms, 72 k-points, bands at 12 k-points): 18 s on 16 vCPUs (AMD EPYC).", "Together these used 46 vCPU-minutes."]}}